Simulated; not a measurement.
{"formula": "SrCu3Ti4O12", "space_group": "Im-3", "property": "phonon spectrum", "method": {"name": "harmonic phonons by finite displacements in r²SCAN", "program": "The DFT code for the forces and phonopy 4.13 for the interpolation, with our own scripts for the force constants and sums", "known_error": "In our tests of r²SCAN on magnetic insulators, mostly with a U, the highest optical frequency at Γ, without any longitudinal shift, was typically 1% from the measured one and at worst 35% (17 crystals), and the entropy, which lacks the spins' part, up to 22% too low (4)."}, "notes": ["The force constants are from frozen waves at 3 distinct wavevectors, on a superlattice that is at least 12 Å across.", "The LO–TO splitting is from Born charges and ε∞ found by perturbation theory with PBEsol+U, on the crystal as relaxed in PBEsol+U, with a U of 7 eV on Cu, so the longitudinal modes and the highest frequency are less sure than the rest.", "The sums over the modes are given whether or not the crystal survives to each temperature, and leave out anharmonicity, thermal expansion and the spins' part.", "An instability between the calculated wavevectors could be missed, as could a weak one to a uniform strain.", "The Debye temperature is that of a Debye spectrum with the same mean frequency, and can lie far from the usual one, which rests on the sound waves.", "The dispersion's lines are in the reciprocal axes of the conventional cell, and run from Γ up to the wave that doubles the primitive cell. A point with * is interpolated, which is least sure for the lowest branches, and can make a real mode imaginary. At ζ = 0 the longitudinal modes have their shift for that direction.", "The remaining notes are on the crystal's structure and ground state.", "r²SCAN can choose the wrong magnetic order, or give one to a crystal that really has none."], "caution": "The crystal's structure or ground state is in some doubt; see the notes after the results.", "values": {"has_imaginary_modes": false, "highest_frequency_cm-1": 746, "optical_frequencies_at_gamma_cm-1": [48, 48, 89, 89, 89, 133, 133, 133, 144, 154, 154, 154, 177, 177, 177, 264, 264, 264, 316, 316, 316, 324, 324, 324, 324, 324, 368, 368, 368, 372, 395, 395, 395, 400, 400, 400, 414, 414, 449, 449, 449, 449, 477, 477, 477, 486, 486, 486, 504, 520, 520, 520, 558, 558, 713, 713, 713], "frequencies_at_zone_boundary_cm-1": {"H": [59, 59, 59, 116, 116, 116, 141, 141, 141, 168, 168, 168, 199, 199, 199, 199, 199, 199, 222, 222, 222, 258, 258, 258, 315, 316, 316, 316, 329, 329, 369, 369, 369, 387, 387, 387, 395, 395, 427, 427, 427, 448, 448, 448, 468, 468, 468, 483, 483, 488, 516, 516, 516, 558, 579, 579, 680, 680, 680, 746], "N": [79, 84, 113, 123, 138, 138, 144, 146, 150, 155, 167, 171, 177, 199, 251, 254, 263, 266, 268, 272, 278, 292, 292, 296, 298, 308, 322, 332, 337, 337, 345, 351, 368, 377, 380, 393, 402, 409, 416, 426, 426, 446, 452, 457, 462, 462, 476, 479, 488, 494, 499, 502, 518, 550, 552, 558, 697, 704, 717, 722]}, "dispersion_cm-1": {"(ζ, 0, 0)": {"ζ = 0": [0, 0, 0, 48, 48, 89, 89, 131, 133, 133, 144, 152, 154, 154, 168, 177, 177, 215, 264, 264, 315, 315, 315, 321, 324, 324, 324, 324, 352, 368, 368, 372, 387, 395, 395, 395, 400, 400, 414, 414, 449, 449, 449, 449, 468, 477, 477, 486, 486, 486, 504, 514, 520, 520, 558, 558, 688, 713, 713, 713], "ζ = 1/2*": [41, 78, 79, 112, 116, 125, 134, 135, 142, 149, 151, 173, 174, 183, 184, 184, 240, 249, 260, 270, 272, 290, 299, 304, 312, 312, 327, 331, 336, 344, 348, 349, 357, 393, 397, 400, 408, 409, 409, 411, 434, 448, 454, 456, 461, 463, 481, 482, 484, 493, 498, 512, 513, 541, 561, 567, 698, 700, 702, 734], "ζ = 1": [59, 59, 59, 116, 116, 116, 141, 141, 141, 168, 168, 168, 199, 199, 199, 199, 199, 199, 222, 222, 222, 258, 258, 258, 315, 316, 316, 316, 329, 329, 369, 369, 369, 387, 387, 387, 395, 395, 427, 427, 427, 448, 448, 448, 468, 468, 468, 483, 483, 488, 516, 516, 516, 558, 579, 579, 680, 680, 680, 746]}, "(ζ, ζ, 0)": {"ζ = 0": [0, 0, 0, 48, 48, 89, 89, 131, 133, 133, 144, 152, 154, 154, 168, 177, 177, 215, 264, 264, 315, 315, 315, 321, 324, 324, 324, 324, 352, 368, 368, 372, 387, 395, 395, 395, 400, 400, 414, 414, 449, 449, 449, 449, 468, 477, 477, 486, 486, 486, 504, 514, 520, 520, 558, 558, 688, 713, 713, 713], "ζ = 1/4*": [64, 71, 75, 105, 123, 131, 133, 138, 144, 149, 154, 160, 171, 172, 186, 202, 203, 221, 258, 269, 286, 305, 306, 316, 321, 322, 326, 328, 344, 355, 364, 366, 377, 383, 387, 388, 409, 410, 419, 432, 439, 444, 454, 457, 458, 467, 471, 478, 485, 491, 495, 514, 518, 535, 558, 559, 691, 710, 715, 718], "ζ = 1/2": [79, 84, 113, 123, 138, 138, 144, 146, 150, 155, 167, 171, 177, 199, 251, 254, 263, 266, 268, 272, 278, 292, 292, 296, 298, 308, 322, 332, 337, 337, 345, 351, 368, 377, 380, 393, 402, 409, 416, 426, 426, 446, 452, 457, 462, 462, 476, 479, 488, 494, 499, 502, 518, 550, 552, 558, 697, 704, 717, 722]}, "(ζ, ζ, ζ)": {"ζ = 0": [0, 0, 0, 48, 48, 89, 89, 131, 133, 133, 144, 152, 154, 154, 168, 177, 177, 215, 264, 264, 315, 315, 315, 321, 324, 324, 324, 324, 352, 368, 368, 372, 387, 395, 395, 395, 400, 400, 414, 414, 449, 449, 449, 449, 468, 477, 477, 486, 486, 486, 504, 514, 520, 520, 558, 558, 688, 713, 713, 713], "ζ = 1/2*": [132, 132, 132, 142, 142, 142, 146, 146, 156, 156, 156, 187, 255, 255, 255, 271, 271, 271, 284, 284, 284, 286, 286, 297, 315, 315, 315, 327, 327, 331, 331, 331, 366, 366, 366, 401, 401, 401, 435, 435, 435, 438, 438, 438, 459, 459, 459, 488, 499, 499, 499, 516, 516, 548, 548, 548, 703, 716, 716, 716], "ζ = 1": [59, 59, 59, 116, 116, 116, 141, 141, 141, 168, 168, 168, 199, 199, 199, 199, 199, 199, 222, 222, 222, 258, 258, 258, 315, 316, 316, 316, 329, 329, 369, 369, 369, 387, 387, 387, 395, 395, 427, 427, 427, 448, 448, 448, 468, 468, 468, 483, 483, 488, 516, 516, 516, 558, 579, 579, 680, 680, 680, 746]}}, "density_of_states": {"bin_width_cm-1": 40, "percent_of_modes": [0, 1, 4, 12, 7, 4, 7, 8, 10, 8, 7, 11, 9, 4, 1, 0, 0, 5, 1]}, "mean_frequency_cm-1": 351, "mean_frequency_by_element_cm-1": {"Sr": 171, "Cu": 203, "Ti": 273, "O": 429}, "debye_temperature_of_the_mean_frequency_K": 674, "widest_gap_cm-1": 101, "branch_groups": [{"branches": 56, "range_cm-1": [0, 579], "kinetic_energy_percent": {"O": 58, "Ti": 21, "Cu": 16}}, {"branches": 4, "range_cm-1": [680, 746], "kinetic_energy_percent": {"O": 93}}], "zero_point_energy_meV_per_atom": 65.3, "vibrational_free_energy_meV_per_atom": {"50 K": 65, "100 K": 64, "200 K": 56, "298 K": 41, "600 K": -41, "1000 K": -207}, "vibrational_entropy_J_per_K_mol_atoms": {"50 K": 0.8, "100 K": 3.7, "200 K": 11.3, "298 K": 18.2, "600 K": 33.3, "1000 K": 45.5}, "isochoric_heat_capacity_J_per_K_mol_atoms": {"50 K": 2.1, "100 K": 7.0, "200 K": 15.2, "298 K": 19.3, "600 K": 23.3, "1000 K": 24.3}, "isochoric_specific_heat_at_298_K_J_per_g_K": 0.585, "mean_on_site_force_constant_N_per_m": {"Sr": 173, "Cu": 193, "Ti": 265, "O": 191}, "rms_displacement_along_one_axis_at_298_K_Å": {"Sr": 0.063, "Cu": 0.069, "Ti": 0.078, "O": 0.068}, "rms_displacement_along_one_axis_at_0_K_Å": {"Sr": 0.035, "Cu": 0.04, "Ti": 0.043, "O": 0.053}}, "structure": {"cell": {"a": 7.425}, "sites": [["Sr", "2a", 0, 0, 0], ["Cu", "6b", 0, 0.5, 0.5], ["Ti", "8c", 0.25, 0.25, 0.25], ["O", "24g", 0, 0.1798, 0.3053]], "relaxed_in": "r²SCAN", "starting_structure": "a calculated one from the Materials Project"}, "ground_state": {"method": "r²SCAN", "program": "dft", "energy_above_hull_meV_per_atom": 20, "magnetic_order": "antiferromagnetic"}, "notes_on_the_results": {"notes": ["The optical frequencies at Γ are without the shift of the longitudinal modes, which takes none above the highest.", "The zone's boundary is listed only where a wave doubles the cell. The softest mode there has 100% of its kinetic energy on Ti. Ti moves furthest.", "The forces are those of its calculated antiferromagnetic order at 0 K.", "The remaining notes are on the crystal's structure and ground state.", "Without a U, the gap in r²SCAN of a compound with moments on an open d shell can be several times too narrow."]}, "run_times": {"this_property": ["r²SCAN single point, 30 runs (spin-polarised): from 37 s (40 atoms, 108 k-points) to 13 min (80 atoms, 54 k-points) on 16 vCPUs (Intel Xeon), summing to 2.8 h.", "PBEsol+U single point, 2 runs (40 atoms, 3×3×3 k-mesh, spin-polarised): 17 to 22 s each on 4 vCPUs (Intel Xeon).", "PBEsol+U single point (40 atoms, 5×5×5 k-mesh, spin-polarised): 12 s on 16 vCPUs (AMD EPYC).", "PBEsol+U search for the lowest filling of the orbitals (40 atoms, 2×2×2 k-mesh, spin-polarised, light settings): 46 s on 4 vCPUs (Intel Xeon).", "PBEsol+U relaxation (40 atoms, 3×3×3 k-mesh, spin-polarised, 5 steps): 11 s on 16 vCPUs (AMD EPYC).", "PBEsol+U single point with band energies, 2 runs (40 atoms, 5×5×5 k-mesh, spin-polarised): 20 s (bands at 17 k-points) and 30 s (bands at 10 k-points) on 16 vCPUs (Intel Xeon).", "PBEsol+U DFPT permittivity and Born charges with their ground state (40 atoms, 54 k-points, further k-points of its own for the field's response, spin-polarised): 1.9 min on 16 vCPUs (Intel Xeon).", "phonopy, phonon spectrum and thermal properties from given force constants (20 atoms): 3 s on 4 vCPUs (AMD EPYC).", "phonopy, phonon density of states from given force constants (20 atoms): 2 s on 4 vCPUs (AMD EPYC).", "phonopy, phonon dispersion from given force constants (20 atoms): 2 s on 4 vCPUs (AMD EPYC).", "Together these used 46 vCPU-hours."]}}